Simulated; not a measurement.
{"formula": "RbCaMn2I8", "space_group": "P-3", "property": "plasma frequency and Fermi velocity", "method": {"name": "r²SCAN+U+rVV10 (U = 1.7 eV on Mn)", "program": "The DFT code and BoltzTraP2 26.3.1", "known_error": "In our tests on 28 metals, its plasma frequencies missed the measured ones by 13% in the median and were mostly too high, most of all in the magnets Fe and FeSn, at 1.7 and 2.6 times the measured."}, "notes": ["BoltzTraP2 interpolated the bands from 677 irreducible k-points. The sums over the Fermi surface are at 300 K, without spin–orbit coupling. The plasma frequency is Drude's, unscreened. All electrons are taken to have one mean free path λ, which isn't calculated. Correlations that make electrons heavier are left out.", "These figures depend on the U, and this method can leave a real Mott insulator metallic.", "These are the figures of the magnetic order that is given, and can change much with that order.", "The remaining notes are on the crystal's structure and ground state.", "r²SCAN+U+rVV10 can choose the wrong magnetic order, or give one to a crystal that really has none."], "caution": "The crystal's structure or ground state is in some doubt; see the notes after the results.", "values": {"plasma_frequency_eV": 0.82, "rms_fermi_velocity_1e5_m_per_s": 1.31, "resistivity_times_mean_free_path_1e-16_ohm_m2": 105, "lowest_plasma_frequency_eV": 0.65, "highest_plasma_frequency_eV": 0.89, "resistivity_times_mean_free_path_along_best_axis_1e-16_ohm_m2": 91.4, "resistivity_times_mean_free_path_along_worst_axis_1e-16_ohm_m2": 151, "spin_polarisation_of_current_percent": 100}, "structure": {"cell": {"a": 7.359, "c": 10.533}, "sites": [["Rb", "1a", 0, 0, 0], ["Ca", "1b", 0, 0, 0.5], ["Mn", "2d", "1/3", "2/3", 0.2498], ["I", "2d", "1/3", "2/3", -0.0032], ["I", "6g", 0.0231, 0.345, 0.678]], "relaxed_in": "r²SCAN+U+rVV10 (U = 1.7 eV on Mn)", "starting_structure": "a calculated one from the Alexandria database"}, "ground_state": {"method": "r²SCAN+U+rVV10", "program": "dft", "energy_above_hull_meV_per_atom": 112, "magnetic_order": "ferromagnetic"}, "notes_on_the_results": {"notes": ["The plasma frequency is 0.89 eV in the ab plane and 0.65 along c, with a root mean square of 0.82.", "The resistivity times λ is 91.4 × 10⁻¹⁶ Ω m² in the ab plane and 151 along c, with a harmonic mean of 105.", "The mean plasma frequency is 0.82 eV for the majority spin and 0.00 eV for the minority spin, which add in squares. In these sums the two spins have 0.61 and 0.00 states per eV and atom. With one relaxation time, the current's spin polarisation is 100%, in favour of the majority spin.", "The remaining notes are on the crystal's structure and ground state.", "The ground state's Fermi level lies about 0.2 eV below a gap of about 3.2 eV, with 1 hole between them for every 12 atoms.", "The crystal comes out as a metal with its U, which suits insulators: a U favours moments, and an order of charges or orbitals that would open a gap can be missed."]}, "run_times": {"this_property": ["r²SCAN+U+rVV10 single point with band energies, 8 runs (12 atoms, 192 k-points, spin-polarised): from 43 s (bands at 38 k-points) to 2.4 min (bands at 220 k-points) on 16 vCPUs (Intel Xeon), summing to 13 min.", "BoltzTraP2, band interpolation and Boltzmann transport, 4 runs (12 atoms, 10 bands): from 2 s (38 irreducible k-points) to 7 s (677 irreducible k-points) on 4 vCPUs (AMD EPYC), summing to 14 s.", "Together these used 3.4 vCPU-hours."]}}